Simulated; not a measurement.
{"reaction": "[HfCl(OH)₅]²⁻ + Cl⁻ + H⁺ ⇌ [HfCl₂(OH)₄]²⁻ + H₂O", "what": "Exchange of hydroxide, oxide or water for Cl⁻, and a proton, to give Hf(IV) with 2 × chloride, at a net charge of −2", "ligand": {"name": "chloride", "as_a_neutral_molecule": "HCl", "SMILES_without_its_movable_protons,_and_with_its_donors_numbered": "[Cl-:1]"}, "about": "An equilibrium in water at 25 °C and infinite dilution, of the sort that decides what wet etches, cleans and polishes dissolve and keep in solution. A complex here has one central atom, and is given in its lowest form found, with whatever number of bound waters that has. Ions and ligands are crossed to fill series, so many of these species would really precipitate, polymerise or react further, or form too slowly to be seen, and none of that is considered.", "series": ["Exchange of hydroxide, oxide or water for Cl⁻, and a proton, to give M(IV) with 2 × chloride, at a net charge of −2", "Exchange of hydroxide, oxide or water for L, with a charge of −1, and a proton, to give Hf(IV) with 2 × L, at a net charge of −2", "Exchange of hydroxide, oxide or water for Cl⁻, and a proton, to give Hf(IV) with n × chloride, at a net charge of −2", "Exchange of hydroxide, oxide or water for Cl⁻, and a proton, to give Hf(IV) with 2 × chloride, at a net charge of q"], "method": {"solvent": "There are two models of the water, both inside a continuum. The fuller one gives each solute 12 explicit outer waters, beyond any that are bound to its centre. The other has no outer waters. The continuum has no hydrogen bonds, and hydrates small or highly charged ions too weakly, so without outer waters a reaction that neutralises charge is often too favourable by many powers of ten.", "structures": "The learned potential OrbMol-v2, with a cheap continuum and corrections from DFT, searched the number of bound waters, the donors, the protons' places, the shape and the conformation. The lowest forms were then relaxed in B3LYP-D4 by PySCF, in C-PCM water with SMD's radii, with def2-SVP on H to F, def2-TZVP on heavier atoms (less the main groups' f functions), and diffuse functions on N, chalcogens and halogens. They were ranked by their free energy in ωB97M-V, the main method, less 8 kJ/mol for each bound water, which is our estimate of its gain from outer waters. The lowest was given outer waters, as were any close second and any likely form with one or two more bound waters, which may last only among outer ones. The lowest of those was then taken, by that method and the potential's vibrations, or by DFT's own where those were in doubt. It's used in every method. The model with no outer waters uses the form from which that cluster was begun, which needn't be its own lowest. Except under its clusters, a species is described below as it is with no outer waters.", "outer_waters": "The learned potential searched about 250 arrangements of the outer waters on that form, and B3LYP-D4 relaxed the whole of the likeliest cluster in which the solute keeps its protons and ligands. Its vibrations are from one-sided differences of DFT's forces, less the potential's estimate of their anharmonic error. A solute X has the chemical potential of X(H₂O)₁₂, less that of (H₂O)₁₂ at a twelfth of the liquid's concentration. One minimum so stands for the liquid's many arrangements. Bound waters may come off as it relaxes, which leaves more than 12 outer ones, and those further ones are subtracted at water's own chemical potential. The solute's conformation isn't searched again among the waters, so it may keep an inner hydrogen bond that they would really open. A free ligand, or an ion with only water's ligands, usually has the mean of two or three independent searches. Any CCSD(T) value with outer waters is ωB97M-V's, plus what CCSD(T) changes in the reaction without them, in which each proton is for this counted as H₃O⁺ less H₂O. There is none if a species has another form among the waters.", "free_energies": "All methods share the terms for nuclear motion: a rigid rotor with B3LYP-D4's unscaled harmonic vibrations, from differences of its forces, with Grimme's free-rotor entropy for modes under about 100 cm⁻¹. Small imaginary wavenumbers, which waters' nearly free turns often give, count as real. The terms include the spin's multiplicity and the symmetry number, which for a complex and its clusters is that of its donors on the nearest ideal polyhedron, halved if it's chiral and its ligand isn't. A linear complex has the whole molecule's, if that is larger. Other forms, conformers and orbital degeneracy aren't counted. Solutes are at 1 mol/L, and water is the pure liquid.", "stand_ins": "So it searched again, with a closed-shell element standing in for the centre, for the forms and outer waters of [HfCl(OH)₅]²⁻, and for the forms and outer waters of [HfCl₂(OH)₄]²⁻. DFT relaxed both results with the real element, and the second was taken if it was clearly lower or a new form.", "energies": "Final energies are single points by PySCF, in the def2-TZVPD basis with density fitting, in SMD's continuum of water at 25 °C, with SMD18's radii for Br and I and at least 2 Å for each metal. Elements past Kr have def2's scalar-relativistic core potentials, and there is no other relativity, no spin–orbit coupling and no counterpoise correction. The second continuum is C-PCM, with 1.2 times the van der Waals radii (1.32 Å for H, and at least 2.4 Å for metals) and no surface tensions. The values in a vacuum are on the same structures. There most ions with two or more negative charges don't bind their last electrons, which only the basis holds in. CCSD(T) is a composite estimate of its basis limit in a vacuum, with ωB97M-V's solvation energy added: Hartree–Fock in quadruple zeta, MP2's correlation extrapolated from triple and quadruple zeta (both by PySCF), and Psi4's DLPNO-CCSD(T) less its local MP2 in triple zeta, with its normal cut-offs, but for a tight one on pairs and looser ones on triples. The bases are jun-cc-pV(n+d)Z for H, B to F and Al to Cl, cc-pwCVnZ for the d block, and aug-cc-pwCVnZ less its highest diffuse shell for the heavier p block, with core potentials from Cu on. The d block's outer cores and the heavier p block's d shells are correlated, and other cores are frozen. On 14 small reactions of ours, the local approximation was 0.014 eV (0.6% of their mean size) from canonical CCSD(T) on average, and at most 0.04 eV (3%), and bound every complex a little too weakly.", "water": "With outer waters, a water molecule's chemical potential is the step from (H₂O)₁₂ to (H₂O)₁₃, by the means of about 16 searches of each. Without them, it's that of one molecule in the continuum, at 55.34 mol/L.", "protons": "With outer waters, the proton's chemical potential is calculated, as the step from (H₂O)₁₂ to H⁺(H₂O)₁₂. Without them it isn't calculated: its hydration free energy is −1112.5 kJ/mol, which Tissandier and colleagues derived from measurements (as given by Kelly, Cramer and Truhlar, J. Phys. Chem. B 111, 408).", "properties": "Charges, spins and Wiberg's bond orders are of ωB97M-V's orbitals in SMD, in intrinsic atomic orbitals that are built on the free atoms' Hartree–Fock orbitals. The frontier levels are that calculation's too, where the lowest empty one is often a diffuse state, and the dipole is about the centre of mass.", "tests": "Of 464 species that were searched again with twice the starts, 13 came out over 14 kJ/mol lower with outer waters, which is 2.5 powers of ten in a constant, and 13 as much higher. The largest fall was 25 kJ/mol. Of 925 searches of outer waters on ions that had several, 1 ended over 25 kJ/mol above their middle one, or the lower of two. Such a stray is left out, but wouldn't be noticed in a complex with a ligand, which nearly always has only one. In 189 reactions with no outer waters, ωB97M-V/def2-QZVPPD was 2.9 kJ/mol from the main method on average (4.2% of their free energies' mean size). In 189 reactions with no outer waters, ωB97M-V by Psi4 was 0.9 kJ/mol from the main method on average (1.3% of their free energies' mean size).", "runs": "The runs below include those on rival forms, whose warnings needn't apply to the forms that are used."}, "results": [{"model": "with 12 outer waters", "equation": "[HfCl(OH)₅]²⁻ + Cl⁻ + H⁺ ⇌ [HfCl₂(OH)₄]²⁻ + H₂O", "known_error": "We found too few measured constants of this sort to check it. As a rough guide, this is the check of our binding constants. Against 553 binding constants that were measured, or follow from measured constants, ωB97M-V's values with 12 outer waters were 2.5 powers of ten off on average (50% of their mean size), with a mean error of +1.8.", "scatter": "Independent searches of one solute's outer waters scatter by about 6 kJ/mol, which here is a standard deviation of about 1.5 in the value.", "log₁₀ K of exchange": {"ωB97M-V": 2.4, "PBE0-D3(BJ)": 1.6, "r²SCAN-D4": 0.1, "CCSD(T)": 3.8}, "agreement": "The 4 methods agree in sign, and span 3.7, or 154% of ωB97M-V's value. They share the structures and the model of the water, whose errors aren't in that spread."}, {"model": "with no outer waters", "equation": "[HfCl(OH)₅]²⁻ + Cl⁻ + H⁺ ⇌ [HfCl₂(OH)₄]²⁻ + H₂O", "known_error": "We found too few measured constants of this sort to check it. As a rough guide, this is the check of our binding constants. Against 553 binding constants that were measured, or follow from measured constants, ωB97M-V's values with no outer waters were 9.3 powers of ten off on average (185% of their mean size), with a mean error of +9.3.", "log₁₀ K of exchange": {"ωB97M-V": 11.6, "PBE0-D3(BJ)": 15.0, "r²SCAN-D4": 13.7, "LC-ωPBE-D3(BJ)": 15.0, "CCSD(T)": 14.6}, "agreement": "The 5 methods agree in sign, and span 3.4, or 29% of ωB97M-V's value. They share the structures and the model of the water, whose errors aren't in that spread.", "in_another_continuum": {"ωB97M-V in C-PCM": 10.4}}], "free_energy's_parts_kJ_per_mol": {"ωB97M-V energy in a vacuum": -1523.3, "ωB97M-V SMD solvation": 298.2, "the protons' cited hydration": 1112.5, "B3LYP-D4 nuclear motion, with spin and symmetry": 46.1, "total with no outer waters": -66.4, "ωB97M-V change to the model with outer waters": 52.5, "total with 12 outer waters": -13.9}, "species": [{"species": "[HfCl(OH)₅]²⁻", "spin": "singlet", "coordination_number": 6, "shape": "octahedral", "opposite_each_other": ["Cl and OH", "OH and OH", "OH and OH"], "bonds_to_the_centre": [{"donor": "Cl", "B3LYP-D4_lengths_Å": [2.704], "ωB97M-V_bond_orders": [0.46]}, {"donor": "OH", "B3LYP-D4_lengths_Å": [2.062, 2.079, 2.089, 2.104, 2.107], "ωB97M-V_bond_orders": [0.72, 0.69, 0.67, 0.65, 0.64]}], "ωB97M-V_charges_e": {"Hf": 1.57, "Cl": -0.69, "OH, on average": -0.58}, "most_positive_proton": {"on": "O", "ωB97M-V_charge_e": 0.381, "B3LYP-D4_bond_length_Å": 0.967}, "ωB97M-V_levels_eV": {"highest filled": -9.477, "lowest empty": 0.827}, "ωB97M-V_dipole_D": 3.76, "ωB97M-V_SMD_solvation_energy_kJ_per_mol": -860.0, "CCSD_T1_diagnostic": 0.0153, "B3LYP-D4_zero_point_energy_kJ_per_mol": 159.4, "symmetry_number": 4, "searched": {"relaxations by the learned potential": 528, "constitutions ranked by DFT": 17, "forms that DFT began to relax": 13}, "its_clusters_with_outer_waters": [{"hydrogen_bonds_given_to_the_outer_waters": 2, "hydrogen_bonds_taken_from_them": 9, "ωB97M-V_charge_on_them_e": -0.64, "B3LYP-D4_bonds_to_the_centre_Å": {"Cl": [2.658], "OH": [2.064, 2.078, 2.078, 2.113, 2.136]}, "ωB97M-V_chemical_potential_less_that_with_no_outer_waters_kJ_per_mol": -39.7}]}, {"species": "Cl⁻", "spin": "singlet", "ωB97M-V_most_negative_donor's_charge_e": -1.0, "ωB97M-V_levels_eV": {"highest filled": -8.9, "lowest empty": 2.17}, "ωB97M-V_dipole_D": 0.0, "ωB97M-V_SMD_solvation_energy_kJ_per_mol": -269.7, "CCSD_T1_diagnostic": 0.0066, "B3LYP-D4_zero_point_energy_kJ_per_mol": 0.0, "symmetry_number": 1, "its_clusters_with_outer_waters": [{"hydrogen_bonds_given_to_the_outer_waters": 0, "hydrogen_bonds_taken_from_them": 4, "ωB97M-V_charge_on_them_e": -0.25, "ωB97M-V_chemical_potential_less_that_with_no_outer_waters_kJ_per_mol": -32.2}, {"hydrogen_bonds_given_to_the_outer_waters": 0, "hydrogen_bonds_taken_from_them": 4, "ωB97M-V_charge_on_them_e": -0.27, "ωB97M-V_chemical_potential_less_that_with_no_outer_waters_kJ_per_mol": -30.5}, {"hydrogen_bonds_given_to_the_outer_waters": 0, "hydrogen_bonds_taken_from_them": 4, "ωB97M-V_charge_on_them_e": -0.26, "ωB97M-V_chemical_potential_less_that_with_no_outer_waters_kJ_per_mol": -31.9}]}, {"species": "[HfCl₂(OH)₄]²⁻", "spin": "singlet", "coordination_number": 6, "shape": "octahedral", "opposite_each_other": ["Cl and OH", "Cl and OH", "OH and OH"], "bonds_to_the_centre": [{"donor": "Cl", "B3LYP-D4_lengths_Å": [2.653, 2.655], "ωB97M-V_bond_orders": [0.51, 0.51]}, {"donor": "OH", "B3LYP-D4_lengths_Å": [2.048, 2.053, 2.068, 2.072], "ωB97M-V_bond_orders": [0.75, 0.73, 0.71, 0.7]}], "ωB97M-V_charges_e": {"Hf": 1.5, "Cl, on average": -0.66, "OH, on average": -0.55}, "most_positive_proton": {"on": "O", "ωB97M-V_charge_e": 0.383, "B3LYP-D4_bond_length_Å": 0.967}, "ωB97M-V_levels_eV": {"highest filled": -9.461, "lowest empty": 0.772}, "ωB97M-V_dipole_D": 2.18, "ωB97M-V_SMD_solvation_energy_kJ_per_mol": -800.7, "CCSD_T1_diagnostic": 0.0146, "B3LYP-D4_zero_point_energy_kJ_per_mol": 131.5, "symmetry_number": 2, "searched": {"relaxations by the learned potential": 528, "constitutions ranked by DFT": 23, "forms that DFT began to relax": 12}, "B3LYP-D4_harmonic_wavenumbers_cm⁻¹": "81 92 99 127 131 142 168 178 200 204 213 233 256 260 282 424 430 461 486 526 545 556 562 3822 3822 3841 3843", "B3LYP-D4_atoms_Å": "Hf 0.000 0.000 0.000; Cl 1.425 -1.723 1.432; Cl 0.935 1.985 1.491; O -1.452 -0.384 1.422; O -1.007 1.479 -0.995; O 1.716 0.081 -1.160; O -0.836 -1.433 -1.209; H 2.500 -0.434 -0.933; H -0.869 2.394 -0.711; H -1.290 -0.965 2.176; H -0.399 -1.611 -2.054", "its_clusters_with_outer_waters": [{"hydrogen_bonds_given_to_the_outer_waters": 3, "hydrogen_bonds_taken_from_them": 10, "ωB97M-V_charge_on_them_e": -0.49, "B3LYP-D4_bonds_to_the_centre_Å": {"Cl": [2.678, 2.746], "OH": [2.025, 2.045, 2.05, 2.073]}, "ωB97M-V_chemical_potential_less_that_with_no_outer_waters_kJ_per_mol": -20.7}], "the_first_cluster's_B3LYP-D4_atoms_Å": "Hf 0.000 0.000 0.000; Cl 1.277 -1.805 1.628; Cl 1.223 1.876 1.469; O -1.425 -0.107 1.501; O -0.897 1.476 -1.056; O 1.725 -0.115 -1.102; O -0.898 -1.494 -1.069; H 2.597 -0.448 -0.822; H -1.111 2.339 -0.646; H -1.197 -0.345 2.416; H -0.521 -1.670 -1.946; O 0.908 -0.834 -3.599; H 0.181 -0.179 -3.721; H 1.288 -0.596 -2.713; O -1.290 3.803 0.584; H -1.871 3.302 1.209; H -0.395 3.558 0.883; O -0.691 -4.303 2.004; H -0.217 -5.140 2.127; H 0.006 -3.623 1.881; O -3.631 -1.720 1.490; H -2.888 -1.066 1.438; H -3.336 -2.428 0.871; O -0.577 -0.995 4.229; H -1.277 -1.689 4.125; H 0.167 -1.313 3.685; O 2.796 -0.417 -5.533; H 2.962 0.537 -5.545; H 2.111 -0.541 -4.826; O -0.530 1.826 4.217; H -0.621 0.852 4.301; H 0.050 1.925 3.435; O -2.458 -2.935 3.716; H -1.858 -3.538 3.227; H -2.976 -2.501 2.995; O -2.681 2.167 2.334; H -2.333 1.336 1.918; H -2.105 2.234 3.124; O -2.365 -3.583 -0.172; H -1.816 -2.842 -0.543; H -1.802 -3.963 0.535; O 4.062 -1.335 0.105; H 3.367 -1.568 0.752; H 4.618 -0.689 0.567; O -1.095 1.115 -3.707; H -1.080 1.292 -2.726; H -1.974 0.746 -3.882"}], "run_times": ["a search by a learned potential (OrbMol-v2, with a cheap continuum), with single points by B3LYP-D4 in C-PCM water in PySCF, 3 runs (3 to 17 atoms): 18 to 333 s each on 8 vCPUs (AMD EPYC).", "relaxation of the likeliest forms by B3LYP-D4 in C-PCM water, in PySCF, 6 runs (12 to 15 atoms): 50 to 330 s each on 8 vCPUs (AMD EPYC, Intel Xeon).", "a search by a learned potential (OrbMol-v2, with a cheap continuum), with single points and forces by B3LYP-D4 in C-PCM water in PySCF, 2 runs (17 to 18 atoms): 141 to 212 s each on 8 vCPUs (AMD EPYC, Intel Xeon).", "a search by a learned potential (OrbMol-v2, with a cheap continuum and a closed-shell stand-in for the centre), with single points and forces by B3LYP-D4 in C-PCM water in PySCF, 4 runs (12 to 18 atoms): 118 to 169 s each on 8 vCPUs (AMD EPYC, Intel Xeon).", "relaxation of the likeliest forms by B3LYP-D4 in C-PCM water, in PySCF (3 atoms): 17 s on 4 vCPUs (AMD EPYC).", "vibrations by B3LYP-D4 in C-PCM water, in PySCF (3 atoms): 5 s on 4 vCPUs (AMD EPYC).", "def2-TZVPD single points in PySCF, in four functionals in SMD water, and in ωB97M-V also in C-PCM and a vacuum, 8 runs (1 to 12 atoms): 9 to 274 s each on 4 vCPUs (AMD EPYC).", "vibrations by B3LYP-D4 in C-PCM water, in PySCF, 2 runs (11 to 12 atoms): 148 to 156 s each on 16 vCPUs (AMD EPYC).", "a search for forms with more bound waters by a learned potential (OrbMol-v2, with a cheap continuum), with single points by B3LYP-D4 in C-PCM water in PySCF, 2 runs (17 to 18 atoms): 52 to 59 s each on 8 vCPUs (AMD EPYC, Intel Xeon).", "a search of outer waters by a learned potential (OrbMol-v2, with a cheap continuum), 5 runs (37 to 48 atoms): 419 to 805 s each on 32 vCPUs (AMD EPYC).", "relaxation with outer waters by B3LYP-D4 in C-PCM water, in PySCF, 7 runs (37 to 48 atoms): 310 to 1,644 s each on 16 vCPUs (AMD EPYC, Intel Xeon).", "a search of outer waters by a learned potential (OrbMol-v2, with a cheap continuum), with a closed-shell stand-in for the centre, 2 runs (47 to 48 atoms): 968 to 1,114 s each on 32 vCPUs (AMD EPYC).", "vibrations with outer waters by B3LYP-D4 in C-PCM water, in PySCF, 7 runs (37 to 48 atoms): 642 to 1,713 s each on 32 vCPUs (AMD EPYC, Intel Xeon).", "def2-TZVPD single points in PySCF, in three functionals in SMD water, 2 runs (47 to 48 atoms): 914 to 1,205 s each on 16 vCPUs (AMD EPYC, Intel Xeon).", "single point by B3LYP-D4 in C-PCM water, in PySCF (1 atoms): 11 s on 4 vCPUs (AMD EPYC).", "def2-TZVPD single points in PySCF, in three functionals in SMD water, 3 runs (37 atoms): 535 to 639 s each on 8 vCPUs (AMD EPYC, Intel Xeon)."]}